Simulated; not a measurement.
{"formula": "Mg2Sn5", "space_group": "Pmmn", "property": "Mössbauer parameters", "of": {"nucleus": "119Sn"}, "method": {"name": "r²SCAN", "program": "dft", "known_error": "In our tests its isomer shifts missed 27 measured ones by 0.12 mm/s on average, and its splittings were typically a quarter off, and too large for tin(II)."}, "notes": ["The parameters are for atoms at rest. Velocities are for the γ ray of 23.87 keV. The splitting has the sign of eQVzz, for the excited level's tabulated quadrupole moment Q of −132 mb (Stone, IAEA, INDC(NDS)-0833, 2021). A site's number counts its element's sites in the structure's order.", "The isomer shift is against CaSnO₃ or SnO₂, from the density at the nucleus by a straight line that is fitted to the measured shifts of 27 sites. How well it ranks similar crystals hasn't been tested.", "Spin–orbit coupling is left out, which can move the gradients at and beside Sn. In our tests it moved some heavy elements' by next to nothing, and Bi's in Bi₂Se₃ by over half.", "Where the asymmetry is near 1, the signs and Vzz's axis say little.", "The remaining notes are on the crystal's structure and ground state.", "r²SCAN puts grey tin, the reference for Sn, about 0.1 eV per atom too far below white tin, the metal (against the real difference in Mehl et al., arXiv:2010.07168). So a metal's formation energy can be about 0.1 eV too high for each Sn atom, as our fit to measured intermetallics also finds, with a wide scatter. That changes its energy above the hull only where elemental Sn is a competing phase."], "caution": "Some of these results are doubtful; see the notes after them.", "values": {"sites": {"Sn1": {"isomer_shift_mm_per_s": 2.65, "quadrupole_splitting_mm_per_s": null}, "Sn2": {"isomer_shift_mm_per_s": 2.4, "quadrupole_splitting_mm_per_s": null}, "Sn3": {"isomer_shift_mm_per_s": 2.38, "quadrupole_splitting_mm_per_s": -0.73, "Vzz_1e21_V_per_m2": 8.84, "asymmetry": 0.01, "Vzz_axis": "along c"}, "Sn4": {"isomer_shift_mm_per_s": 2.57, "quadrupole_splitting_mm_per_s": 1.1, "Vzz_1e21_V_per_m2": -11.6, "asymmetry": 0.96, "Vzz_axis": "along a"}, "Sn5": {"isomer_shift_mm_per_s": 2.73, "quadrupole_splitting_mm_per_s": 0.63, "Vzz_1e21_V_per_m2": -7.57, "asymmetry": 0.15, "Vzz_axis": "along b"}}, "mean_isomer_shift_mm_per_s": 2.55}, "structure": {"origin_choice": 2, "cell": {"a": 4.345, "b": 4.395, "c": 18.826}, "sites": [["Mg", "2a", 0.25, 0.25, 0.144], ["Mg", "2b", 0.25, 0.75, 0.291], ["Sn", "2a", 0.25, 0.25, 0.4276], ["Sn", "2a", 0.25, 0.25, 0.588], ["Sn", "2a", 0.25, 0.25, 0.8504], ["Sn", "2b", 0.25, 0.75, 0.7352], ["Sn", "2b", 0.25, 0.75, 1.0236]], "relaxed_in": "r²SCAN", "starting_structure": "a calculated one from the Open Quantum Materials Database"}, "ground_state": {"method": "r²SCAN", "program": "dft", "energy_above_hull_meV_per_atom": 155, "magnetic_order": "none"}, "notes_on_the_results": {"notes": ["At Sn1 the quadrupole splitting comes out as 0.23 mm/s in size. That isn't given as a value, since a coarser mesh of k-points changes it by 0.07 mm/s.", "At Sn2 the quadrupole splitting comes out as 0.43 mm/s in size. That isn't given as a value, since a coarser mesh of k-points changes it by 0.11 mm/s.", "At Sn4, a coarser mesh of k-points changes the quadrupole splitting by 0.06 mm/s.", "At Sn5, a coarser mesh of k-points changes the quadrupole splitting by 0.05 mm/s.", "By Löwdin's projections, Sn3's valence shell holds 1.66 s and 3.09 p electrons, of which the p orbital along the axis of Vzz holds 0.88 electrons, and the two across it 1.11 each on average; Sn4's valence shell holds 1.75 s and 3.09 p electrons, of which the p orbital along the axis of Vzz holds 1.25 electrons, and the two across it 0.92 each on average; Sn5's valence shell holds 1.69 s and 2.61 p electrons, of which the p orbital along the axis of Vzz holds 0.94 electrons, and the two across it 0.83 each on average. These counts move charge from anions to cations, so they compare only between sites with like neighbours, and to about 0.03 electron. In our tests such counts followed large changes of a gradient, but not always those of about 10%. In a few test crystals an s electron was worth about +3.6 mm/s of shift, and a p electron −0.4.", "The remaining notes are on the crystal's structure and ground state.", "The crystal's relaxation moved far from the starting structure.", "Another structure of this formula, one from Alexandria in space group P4/mbm, lies 32 meV per atom below the crystal."]}, "run_times": {"this_property": ["r²SCAN single point with electric field gradients, 2 runs (14 atoms): 22 s (252 k-points) and 36 s (576 k-points) on 16 vCPUs (Intel Xeon).", "r²SCAN single point (14 atoms, 252 k-points): 25 s on 16 vCPUs (Intel Xeon).", "Together these used 22 vCPU-minutes."]}}